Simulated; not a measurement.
{"formula": "NaPuMoO4(SeO4)", "space_group": "I-4", "property": "effective masses", "method": {"name": "r²SCAN without spin–orbit coupling or phonons, as the bare bands' conductivity masses, averaged over each edge's carriers at 300 K", "program": "The DFT code and BoltzTraP2 26.3.1"}, "notes": ["A carrier's mass is the harmonic mean over directions.", "The distance to the next band is the least at one k-point, among the states within 0.1 eV of the edge.", "The masses are averaged over magnetic domains.", "A density-of-states mass is that of one band with both spins which would hold as many carriers.", "The moments are held in their order, which a real crystal may have lost at 300 K. Another order, even of nearly the same energy, can halve or double a heavy mass.", "Values are capped at 50 mₑ. A heavier mass is only rough, and the interpolation's noise can make it far too light.", "In reality an actinide's 5f bands are much changed by spin–orbit coupling and by correlation, which are left out, so the figures for any edge that is made of them are only a rough guide.", "The remaining notes are on the crystal's structure and ground state.", "A partly filled 5f shell has several states in r²SCAN, and a calculation can end in one that is up to 0.1 eV per atom above the lowest, with another gap and another ranking of the magnetic orders.", "r²SCAN puts the filled 5f levels of plutonium too high and the empty ones too low, so the real gap may be much wider than r²SCAN's, as it was by 1.5 to 2 eV in our tests of three dioxides.", "With spin–orbit coupling a gap in r²SCAN is usually too narrow, so it needn't be nearer the real one than the gap without.", "r²SCAN can choose the wrong magnetic order, or give one to a crystal that really has none."], "caution": "Some of these results are doubtful; see the notes after them.", "structure": {"cell": {"a": 5.225, "c": 11.524}, "sites": [["Na", "2a", 0, 0, 0], ["Pu", "2c", 0, 0.5, 0.25], ["Mo", "2b", 0, 0, 0.5], ["Se", "2d", 0, 0.5, 0.75], ["O", "8g", 0.1306, 0.2515, 0.4147], ["O", "8g", 0.1423, 0.7226, 0.8289]], "relaxed_in": "r²SCAN", "starting_structure": "a calculated one from the Open Quantum Materials Database"}, "values": {"electron_mass_mₑ": 2.3, "electron_masses_by_direction_mₑ": {"in the ab plane": 1.9, "along c": 3.7}, "electron_density_of_states_mass_mₑ": 1.4, "effective_density_of_conduction_states_at_300_K_per_cm3": 4.1e+19, "conduction_bottom_at": "Γ", "distance_to_the_next_conduction_band_of_its_spin_eV": 0.31, "distance_to_the_conduction_bottom_of_the_other_spin_eV": 0.73, "hole_mass_mₑ": 21, "hole_masses_by_direction_mₑ": {"in the ab plane": 15, "along c": "over 50"}, "hole_density_of_states_mass_mₑ": 9.7, "effective_density_of_valence_states_at_300_K_per_cm3": 7.5e+20, "valence_top_at": "Γ", "distance_to_the_next_valence_band_of_its_spin_eV": 0.18, "distance_to_the_valence_top_of_the_other_spin_eV": 2.98}, "ground_state": {"method": "r²SCAN", "program": "dft", "energy_above_hull_meV_per_atom": 55, "magnetic_order": "ferromagnetic", "kind_of_order_is_decided_in_this_method": false}, "notes_on_the_results": {"notes": ["Spin–orbit coupling, which is left out, takes much of r²SCAN's gap, so the real masses may be far from these, and even several times lighter.", "Holes, whose edge lies at Γ: 14.7 mₑ in the ab plane and 110 along c, with a harmonic mean of 20.7. Their density-of-states mass, that of one band with both spins which would hold as many carriers as all their valleys do, is 9.67 mₑ. At the edge's own wavevector, the next band of its spin lies 0.30 eV lower. Among the states within 0.1 eV of the edge, that vertical distance falls to about 0.18 eV. The other spin's edge lies about 2.98 eV lower.", "The gap of these bands, 0.51 eV, is well under HSE06's, 2.67, so their edges may be other states than the real ones, or have other shapes.", "The remaining notes are on the crystal's structure and ground state.", "The ground state's moments on plutonium are the spins alone, without the orbital moments that spin–orbit coupling brings. The real moments on plutonium, and their order, may be quite different, or they may vanish.", "The magnetic order is undecided, since the lowest states are too close to rank with confidence.", "A distortion to a lower symmetry shifts atoms by up to 0.02 Å, which is averaged out in the structure that is given."], "on_the_method": {"known_error": "We have no test on magnets or on bands as narrow as its holes', whose masses depend strongly on the functional, and whose real carriers often hop as small polarons."}}, "run_times": {"this_property": ["r²SCAN single point with band energies, 5 runs (12 atoms, 245 k-points, spin-polarised): from 98 s (bands at 103 k-points) to 2.8 min (bands at 320 k-points) on 16 vCPUs (Intel Xeon), summing to 11 min.", "BoltzTraP2, band interpolation and Boltzmann transport (12 atoms, 4 bands, 301 irreducible k-points): 5 s on 4 vCPUs (AMD EPYC).", "Together these used 2.8 vCPU-hours."]}}